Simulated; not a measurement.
{"formula": "WS2", "space_group": "P-6m2", "property": "point defect", "of": {"defect": "Fe on W's site", "site": ["W", "2h", "1/3", "2/3", 0.3233]}, "method": {"name": "HSE06 supercell at one k-point, with the atoms held where r²SCAN+rVV10 left them after a search in PBEsol, and corrected for its size", "program": "VASP 6.6.1, with our DFT code for the band gap and the permittivities, and pydefect 0.10.1 for the correction", "known_error": "Twelve levels of V to Ni in five semiconductors, none an oxide or halide, lay 0.2 eV too near the valence band on average and up to 0.75."}, "notes": ["Charges from +2 to −4 were calculated, in a supercell of 81 atoms whose images lie 9.5 Å apart. There, at one mean-value k-point, away from Γ, VASP relaxed 38 defect structures with PBEsol, and then, with r²SCAN+rVV10, the best at each charge that the defect held. A relaxation stops, often at its first step in the second functional, once it is predicted to gain under 4 meV more in the first or 8 meV in the second, and that gain is counted. One that runs out of steps may have up to 50 meV left. The size correction (after Kumagai and Oba) uses a static permittivity of 4.8 to 12.9 by axis. Of two sites it is on the one that is lowest at a charge of −2, by 0.02 eV in PBEsol. Its other charges were started only there, and on another site its levels may differ.", "The remaining notes are on the crystal's structure and ground state.", "The gap in r²SCAN+rVV10 is typically 20 to 30% too narrow, by our tests."], "caution": "Some of these results are doubtful; see the notes after them.", "values": {"stable_charges": null, "transition_levels": null}, "structure": {"cell": {"a": 3.169, "c": 19.319}, "sites": [["W", "1a", 0, 0, 0], ["W", "2h", "1/3", "2/3", 0.3233], ["S", "2g", 0, 0, 0.2424], ["S", "2g", 0, 0, 0.4042], ["S", "2h", "1/3", "2/3", 0.0809]], "relaxed_in": "r²SCAN+rVV10", "starting_structure": "a calculated one from the Alexandria database"}, "ground_state": {"method": "r²SCAN+rVV10", "program": "our DFT code", "energy_above_hull_meV_per_atom": 8, "magnetic_order": "none"}, "notes_on_the_results": {"notes": ["VASP then ran HSE06 on five of the defect's structures and on the perfect cell, with the atoms held. Those are the states that were stable in r²SCAN or might become so, with any other spin that lay lowest in PBEsol but that neither of the two could hold, and the hybrid hasn't tested any other charge. The valence-band top is the perfect cell's highest level, moved by r²SCAN's step from its k-point to the true top, and the gap of 1.7 eV is HSE06's by our DFT code. These values leave out spin–orbit coupling, which narrows the ground state's gap by 0.07 eV.", "Its levels in HSE06 aren't settled, since not every run finished soundly.", "Counting from the valence-band top, the study from r²SCAN+rVV10's energies, in the same gap, has (+1/0) at 0.32 eV; (0/−1) at 0.63 eV.", "These further numbers aren't settled. By HSE06's own states, at +1, 0, −1 and −2, (+1/0) lies 0.12 eV above the valence-band top, and (0/−1) lies 0.44 eV above the valence-band top.", "The remaining notes are on the crystal's structure and ground state.", "The crystal lies 8 meV per atom above another structure of this formula, a measured one (COD 9012191) in space group P6_3/mmc."]}, "run_times": {"this_property": ["Our DFT code, r²SCAN single point, 2 runs (9 atoms): 6 s (98 k-points) and 12 s (288 k-points) on 4 vCPUs (AMD EPYC).", "Our DFT code, r²SCAN single point with band energies, 3 runs (9 atoms, 98 k-points): from 6 s (bands at 8 k-points) to 14 s (bands at 67 k-points) on 4 vCPUs (AMD EPYC), summing to 29 s.", "Our DFT code, HSE06 single point with band energies (9 atoms, 162 k-points, bands at 2 k-points): 59 s on 16 vCPUs (Intel Xeon).", "Our DFT code, r²SCAN single point with band energies (9 atoms, 162 k-points, bands at 4 k-points): 9 s on 4 vCPUs (Intel Xeon).", "Our DFT code, r²SCAN DFPT Γ-point phonons, permittivity and Born charges with their ground state (9 atoms, 162 k-points, further k-points of its own for the field's response): 32 s on 16 vCPUs (Intel Xeon).", "pydefect, finite-size charge corrections, 43 runs: 2 to 4 s each on 4 vCPUs, summing to 1.9 min.", "Its runs, timed or not, include those on the perfect crystal, and the semilocal search for the defect's structures."]}}